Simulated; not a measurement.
{"formula": "Ba5Te4Se", "space_group": "Immm", "property": "band gap", "method": {"name": "HSE06, without phonons or spin–orbit coupling, but for the values that name the coupling", "program": "dft", "known_error": "In our tests on 150 semiconductors to which it gave 1 to 4 eV, HSE06 missed the measured gap by 0.3 eV on average, and was up to about 1 eV too narrow in ionic ones."}, "notes": ["The change that spin–orbit coupling makes to the gap is from HSE06 made self-consistent with it.", "In our tests on 16 gaps under 4 eV, HSE06 with the coupling was 0.2 eV narrower than measured on average, and it can be 1 eV narrower in an ionic crystal.", "Coordinates of k are in the reciprocal axes of the conventional cell."], "structure": {"cell": {"a": 4.894, "b": 6.948, "c": 24.544}, "sites": [["Ba", "2a", 0, 0, 0], ["Ba", "4i", 0, 0, 0.2014], ["Ba", "4i", 0, 0, 0.4066], ["Te", "4j", 0.5, 0, 0.0997], ["Te", "4j", 0.5, 0, 0.3032], ["Se", "2d", 0.5, 0, 0.5]], "relaxed_in": "r²SCAN+rVV10", "starting_structure": "a calculated one from the Alexandria database"}, "values": {"band_gap_eV": 2.33, "gap_type": "indirect", "valence_top_at": "Γ", "conduction_bottom_at": "zone-boundary point k = (0.5, 0, 0.5)", "least_direct_gap_eV": 2.44, "least_direct_gap_at": "zone-boundary point k = (0, 0, 1)", "band_gap_with_spin_orbit_eV": 2.06, "least_direct_gap_with_spin_orbit_eV": 2.25}, "ground_state": {"method": "r²SCAN+rVV10", "program": "dft", "energy_above_hull_meV_per_atom": 12, "band_gap_eV": 1.92, "band_gap_with_spin_orbit_eV": 1.68, "magnetic_order": "none"}, "run_times": {"this_property": ["HSE06 single point with band energies, 2 runs (10 atoms): 24 s (15 k-points, bands at 2 k-points) and 31 s (25 k-points, bands at 4 k-points) on 16 vCPUs (AMD EPYC).", "HSE06+SOC single point with band energies (10 atoms, 15 k-points, bands at 2 k-points): 72 s on 32 vCPUs (AMD EPYC).", "Together these used 53 vCPU-minutes."]}}